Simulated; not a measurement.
{"series": "the step X–Y + H₂ → X–H + H–Y (X and Y are the bond's own atoms), at the bonds of one interface in a stack of SiO₂ on the polar faces of 4H-SiC, at interface 1, the Si face, (0001), of 4H-SiC under SiO₂", "what_changes": "the bond", "about": "These values are gathered from the members' own records, and the series may have further members that aren't given here. A pair of members is compared in the methods that have both. The methods disagree on it if two put it in opposite orders, each by more than any stated margin, and it's otherwise too close to tell if one is within that margin. Signs are counted likewise. A percentage is null where the mean size is within the margin. Agreement between methods doesn't show that they're right.", "quantities": [{"quantity": "the barrier from the start, in eV", "methods_and_checks": ["Plane-wave PAW DFT, with waves that fade out about a cutoff of 510 eV and end at 561, the one k-point (¼, ¼, ¼) and 0.01 eV of Gaussian smearing. A learned potential proposed each route, and r²SCAN and HSE06 each relaxed its ends and its elastic band, unless a member's note says otherwise. The other hybrids are single points on HSE06's path, and the other functionals on r²SCAN's. Each member has its own lowest route, so the partner atoms can differ, as well as what the series changes. A route has a start and an end. Each is this route's own local minimum, with the reactants or the products side by side, and their lowest form can lie well under it. Against 10 measured activation energies of H₂'s reaction with dangling bonds and of the H's loss, with zero-point terms, HSE06 was 0.35 eV off on average (16% of their size). That missed our marks, but beat predicting no change between like cases. The others' mean misses were: HISS 0.36 eV (17%), r²SCAN 0.39 eV (18%). At the Si and Ge of a channel, its barriers counted from H₂ in the gas were on average 0.33 eV too low (21%), and its energies to free an H atom 0.48 eV too high (18%). Some of the measured barriers count from H₂ dissolved in the oxide, which could move that first error by 0.1 eV (6%) either way. Those are all in Si, SiGe, SiC or SiO₂, and no other material's, passivant's or step's energy was checked."], "members": [{"member": "one of the stack's own Si–O bonds, at Si177–O222, 0.1 Å into the amorphous SiO₂ from interface 1, the Si face, (0001), of 4H-SiC under SiO₂", "note": "In r²SCAN another route's start, with the reactants placed otherwise, lies 0.77 eV under this one's, so the barrier from there is that much higher.", "HSE06": 1.25, "HISS": 1.42, "r²SCAN": 1.26, "r²SCAN+rVV10": 1.25, "RPBE": 1.11}, {"member": "one of the stack's own Si–O bonds, at Si215–O253, 1.7 Å into the amorphous SiO₂ from interface 1, the Si face, (0001), of 4H-SiC under SiO₂", "HSE06": 2.98, "HISS": 3.24, "r²SCAN": 3.03, "r²SCAN+rVV10": 3.02, "RPBE": 2.7}], "agreement": {"margin": 0.05, "all methods": {"on_each_member's_sign": {"agree": 2, "disagree": 0}, "on_each_pair's_order": {"agree": 1, "disagree": 0}}, "HISS against HSE06": {"on_each_member's_sign": {"agree": 2, "disagree": 0}, "on_each_pair's_order": {"agree": 1, "disagree": 0}, "mean_difference": 0.215, "mean_absolute_difference_as_percent_of_the_mean_size": 10.2, "mean_absolute_difference_in_changes_between_members_as_percent_of_their_mean_size": 5.2}, "r²SCAN against HSE06": {"on_each_member's_sign": {"agree": 2, "disagree": 0}, "on_each_pair's_order": {"agree": 1, "disagree": 0}, "mean_difference": 0.03, "mean_absolute_difference_as_percent_of_the_mean_size": 1.4, "mean_absolute_difference_in_changes_between_members_as_percent_of_their_mean_size": 2.3}, "r²SCAN+rVV10 against HSE06": {"on_each_member's_sign": {"agree": 2, "disagree": 0}, "on_each_pair's_order": {"agree": 1, "disagree": 0}, "mean_difference": 0.02, "mean_absolute_difference_as_percent_of_the_mean_size": 0.9, "mean_absolute_difference_in_changes_between_members_as_percent_of_their_mean_size": 2.3}, "RPBE against HSE06": {"on_each_member's_sign": {"agree": 2, "disagree": 0}, "on_each_pair's_order": {"agree": 1, "disagree": 0}, "mean_difference": -0.21, "mean_absolute_difference_as_percent_of_the_mean_size": 9.9, "mean_absolute_difference_in_changes_between_members_as_percent_of_their_mean_size": 8.1}}}, {"quantity": "the reverse barrier, in eV", "methods_and_checks": ["Plane-wave PAW DFT, with waves that fade out about a cutoff of 510 eV and end at 561, the one k-point (¼, ¼, ¼) and 0.01 eV of Gaussian smearing. A learned potential proposed each route, and r²SCAN and HSE06 each relaxed its ends and its elastic band, unless a member's note says otherwise. The other hybrids are single points on HSE06's path, and the other functionals on r²SCAN's. Each member has its own lowest route, so the partner atoms can differ, as well as what the series changes. A route has a start and an end. Each is this route's own local minimum, with the reactants or the products side by side, and their lowest form can lie well under it. Against 10 measured activation energies of H₂'s reaction with dangling bonds and of the H's loss, with zero-point terms, HSE06 was 0.35 eV off on average (16% of their size). That missed our marks, but beat predicting no change between like cases. The others' mean misses were: HISS 0.36 eV (17%), r²SCAN 0.39 eV (18%). At the Si and Ge of a channel, its barriers counted from H₂ in the gas were on average 0.33 eV too low (21%), and its energies to free an H atom 0.48 eV too high (18%). Some of the measured barriers count from H₂ dissolved in the oxide, which could move that first error by 0.1 eV (6%) either way. Those are all in Si, SiGe, SiC or SiO₂, and no other material's, passivant's or step's energy was checked."], "members": [{"member": "one of the stack's own Si–O bonds, at Si177–O222, 0.1 Å into the amorphous SiO₂ from interface 1, the Si face, (0001), of 4H-SiC under SiO₂", "note": "In r²SCAN another route's start, with the reactants placed otherwise, lies 0.77 eV under this one's, so the barrier from there is that much higher.", "HSE06": 0.78, "HISS": 0.89, "r²SCAN": 0.78, "r²SCAN+rVV10": 0.78, "RPBE": 0.75}, {"member": "one of the stack's own Si–O bonds, at Si215–O253, 1.7 Å into the amorphous SiO₂ from interface 1, the Si face, (0001), of 4H-SiC under SiO₂", "HSE06": 1.21, "HISS": 1.35, "r²SCAN": 1.14, "r²SCAN+rVV10": 1.11, "RPBE": 1.03}], "agreement": {"margin": 0.05, "all methods": {"on_each_member's_sign": {"agree": 2, "disagree": 0}, "on_each_pair's_order": {"agree": 1, "disagree": 0}}, "HISS against HSE06": {"on_each_member's_sign": {"agree": 2, "disagree": 0}, "on_each_pair's_order": {"agree": 1, "disagree": 0}, "mean_difference": 0.125, "mean_absolute_difference_as_percent_of_the_mean_size": 12.6, "mean_absolute_difference_in_changes_between_members_as_percent_of_their_mean_size": 7.0}, "r²SCAN against HSE06": {"on_each_member's_sign": {"agree": 2, "disagree": 0}, "on_each_pair's_order": {"agree": 1, "disagree": 0}, "mean_difference": -0.035, "mean_absolute_difference_as_percent_of_the_mean_size": 3.5, "mean_absolute_difference_in_changes_between_members_as_percent_of_their_mean_size": 16.3}, "r²SCAN+rVV10 against HSE06": {"on_each_member's_sign": {"agree": 2, "disagree": 0}, "on_each_pair's_order": {"agree": 1, "disagree": 0}, "mean_difference": -0.05, "mean_absolute_difference_as_percent_of_the_mean_size": 5.0, "mean_absolute_difference_in_changes_between_members_as_percent_of_their_mean_size": 23.3}, "RPBE against HSE06": {"on_each_member's_sign": {"agree": 2, "disagree": 0}, "on_each_pair's_order": {"agree": 1, "disagree": 0}, "mean_difference": -0.105, "mean_absolute_difference_as_percent_of_the_mean_size": 10.6, "mean_absolute_difference_in_changes_between_members_as_percent_of_their_mean_size": 34.9}}}, {"quantity": "the reaction energy, in eV", "methods_and_checks": ["Plane-wave PAW DFT, with waves that fade out about a cutoff of 510 eV and end at 561, the one k-point (¼, ¼, ¼) and 0.01 eV of Gaussian smearing. A learned potential proposed each route, and r²SCAN and HSE06 each relaxed its ends and its elastic band, unless a member's note says otherwise. The other hybrids are single points on HSE06's path, and the other functionals on r²SCAN's. Each member has its own lowest route, so the partner atoms can differ, as well as what the series changes. A route has a start and an end. Each is this route's own local minimum, with the reactants or the products side by side, and their lowest form can lie well under it. Against 10 measured activation energies of H₂'s reaction with dangling bonds and of the H's loss, with zero-point terms, HSE06 was 0.35 eV off on average (16% of their size). That missed our marks, but beat predicting no change between like cases. The others' mean misses were: HISS 0.36 eV (17%), r²SCAN 0.39 eV (18%). At the Si and Ge of a channel, its barriers counted from H₂ in the gas were on average 0.33 eV too low (21%), and its energies to free an H atom 0.48 eV too high (18%). Some of the measured barriers count from H₂ dissolved in the oxide, which could move that first error by 0.1 eV (6%) either way. Those are all in Si, SiGe, SiC or SiO₂, and no other material's, passivant's or step's energy was checked."], "members": [{"member": "one of the stack's own Si–O bonds, at Si177–O222, 0.1 Å into the amorphous SiO₂ from interface 1, the Si face, (0001), of 4H-SiC under SiO₂", "note": "In r²SCAN another route's start, with the reactants placed otherwise, lies 0.77 eV under this one's, so the barrier from there is that much higher.", "HSE06": 0.47, "HISS": 0.52, "r²SCAN": 0.48, "r²SCAN+rVV10": 0.48, "RPBE": 0.36}, {"member": "one of the stack's own Si–O bonds, at Si215–O253, 1.7 Å into the amorphous SiO₂ from interface 1, the Si face, (0001), of 4H-SiC under SiO₂", "HSE06": 1.77, "HISS": 1.89, "r²SCAN": 1.9, "r²SCAN+rVV10": 1.91, "RPBE": 1.67}], "agreement": {"margin": 0.05, "all methods": {"on_each_member's_sign": {"agree": 2, "disagree": 0}, "on_each_pair's_order": {"agree": 1, "disagree": 0}}, "HISS against HSE06": {"on_each_member's_sign": {"agree": 2, "disagree": 0}, "on_each_pair's_order": {"agree": 1, "disagree": 0}, "mean_difference": 0.085, "mean_absolute_difference_as_percent_of_the_mean_size": 7.6, "mean_absolute_difference_in_changes_between_members_as_percent_of_their_mean_size": 5.4}, "r²SCAN against HSE06": {"on_each_member's_sign": {"agree": 2, "disagree": 0}, "on_each_pair's_order": {"agree": 1, "disagree": 0}, "mean_difference": 0.07, "mean_absolute_difference_as_percent_of_the_mean_size": 6.2, "mean_absolute_difference_in_changes_between_members_as_percent_of_their_mean_size": 9.2}, "r²SCAN+rVV10 against HSE06": {"on_each_member's_sign": {"agree": 2, "disagree": 0}, "on_each_pair's_order": {"agree": 1, "disagree": 0}, "mean_difference": 0.075, "mean_absolute_difference_as_percent_of_the_mean_size": 6.7, "mean_absolute_difference_in_changes_between_members_as_percent_of_their_mean_size": 10.0}, "RPBE against HSE06": {"on_each_member's_sign": {"agree": 2, "disagree": 0}, "on_each_pair's_order": {"agree": 1, "disagree": 0}, "mean_difference": -0.105, "mean_absolute_difference_as_percent_of_the_mean_size": 9.4, "mean_absolute_difference_in_changes_between_members_as_percent_of_their_mean_size": 0.8}}}, {"quantity": "the top's height over the separated reactants, with the site neutral, any molecule in the gas and any carrier at the band edge of 4H-SiC, in eV", "methods_and_checks": ["Plane-wave PAW DFT, with waves that fade out about a cutoff of 510 eV and end at 561, the one k-point (¼, ¼, ¼) and 0.01 eV of Gaussian smearing. A learned potential proposed each route, and r²SCAN and HSE06 each relaxed its ends and its elastic band, unless a member's note says otherwise. The other hybrids are single points on HSE06's path, and the other functionals on r²SCAN's. Each member has its own lowest route, so the partner atoms can differ, as well as what the series changes. A route has a start and an end. Each is this route's own local minimum, with the reactants or the products side by side, and their lowest form can lie well under it. Against 10 measured activation energies of H₂'s reaction with dangling bonds and of the H's loss, with zero-point terms, HSE06 was 0.35 eV off on average (16% of their size). That missed our marks, but beat predicting no change between like cases. The others' mean misses were: HISS 0.36 eV (17%), r²SCAN 0.39 eV (18%). At the Si and Ge of a channel, its barriers counted from H₂ in the gas were on average 0.33 eV too low (21%), and its energies to free an H atom 0.48 eV too high (18%). Some of the measured barriers count from H₂ dissolved in the oxide, which could move that first error by 0.1 eV (6%) either way. Those are all in Si, SiGe, SiC or SiO₂, and no other material's, passivant's or step's energy was checked."], "members": [{"member": "one of the stack's own Si–O bonds, at Si177–O222, 0.1 Å into the amorphous SiO₂ from interface 1, the Si face, (0001), of 4H-SiC under SiO₂", "note": "In r²SCAN another route's start, with the reactants placed otherwise, lies 0.77 eV under this one's, so the barrier from there is that much higher.", "HSE06": 2.53, "HISS": 2.64, "r²SCAN": 2.52, "r²SCAN+rVV10": 2.4, "RPBE": 2.77}, {"member": "one of the stack's own Si–O bonds, at Si215–O253, 1.7 Å into the amorphous SiO₂ from interface 1, the Si face, (0001), of 4H-SiC under SiO₂", "HSE06": 3.7, "HISS": 3.88, "r²SCAN": 3.7, "r²SCAN+rVV10": 3.59, "RPBE": 3.81}], "agreement": {"margin": 0.05, "all methods": {"on_each_member's_sign": {"agree": 2, "disagree": 0}, "on_each_pair's_order": {"agree": 1, "disagree": 0}}, "HISS against HSE06": {"on_each_member's_sign": {"agree": 2, "disagree": 0}, "on_each_pair's_order": {"agree": 1, "disagree": 0}, "mean_difference": 0.145, "mean_absolute_difference_as_percent_of_the_mean_size": 4.7, "mean_absolute_difference_in_changes_between_members_as_percent_of_their_mean_size": 6.0}, "r²SCAN against HSE06": {"on_each_member's_sign": {"agree": 2, "disagree": 0}, "on_each_pair's_order": {"agree": 1, "disagree": 0}, "mean_difference": -0.005, "mean_absolute_difference_as_percent_of_the_mean_size": 0.2, "mean_absolute_difference_in_changes_between_members_as_percent_of_their_mean_size": 0.9}, "r²SCAN+rVV10 against HSE06": {"on_each_member's_sign": {"agree": 2, "disagree": 0}, "on_each_pair's_order": {"agree": 1, "disagree": 0}, "mean_difference": -0.12, "mean_absolute_difference_as_percent_of_the_mean_size": 3.9, "mean_absolute_difference_in_changes_between_members_as_percent_of_their_mean_size": 1.7}, "RPBE against HSE06": {"on_each_member's_sign": {"agree": 2, "disagree": 0}, "on_each_pair's_order": {"agree": 1, "disagree": 0}, "mean_difference": 0.175, "mean_absolute_difference_as_percent_of_the_mean_size": 5.6, "mean_absolute_difference_in_changes_between_members_as_percent_of_their_mean_size": 11.1}}}]}